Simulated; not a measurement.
{"formula": "Y3VO5(OH)3", "space_group": "P2_1/m", "property": "magnetic ordering temperature, exchange couplings and magnons", "method": {"name": "r²SCAN+U (U = 1 eV on V) fit to collinear orders' energies, with a classical Monte Carlo", "program": "The DFT code and UppASD 6.0.2", "known_error": "On oxides and fluorides with a U it was mostly too low, and came within a quarter of the measured ordering temperature for 7 of 9 in our first test but only 1 of 11 in a second, where it gave 0.1 to 2 times the measured one, and it was far too high for a ferromagnetic iodide."}, "notes": ["These values belong to the calculated collinear order, which may well not be the real one, and another order would have others.", "The couplings are from the energies of collinear orders, with the relaxed crystal held. 17 runs were made, in cells of up to 60 atoms. The k-meshes have 16 to 32 points.", "The model leaves out anisotropy, which can hold a collinear order against a small gain.", "The Curie–Weiss temperature is much rougher than an ordering temperature, and can have the wrong sign where couplings compete.", "A coupling's neighbours are the number of such pairs that an atom of its first site has, on average.", "With the same couplings, quantum spins S would have mean-field and Curie–Weiss temperatures (S + 1)/S times as large as these classical ones.", "With a U the couplings and magnons may still be too strong. Classical spins order too low, which can hide that in the temperature.", "The remaining notes are on the crystal's structure and ground state.", "r²SCAN+U can choose the wrong magnetic order, or give one to a crystal that really has none.", "A U can give moments to a compound with one d electron that really has none, as it does the metal SrVO₃, and VO₂, whose ions really pair."], "caution": "Some of these results are doubtful; see the notes after them.", "structure": {"cell": {"a": 5.538, "b": 10.292, "c": 5.908, "beta": 105.21}, "sites": [["Y", "2e", 0.229, 0.25, 0.2035], ["Y", "4f", 0.3145, 0.0394, 0.6949], ["V", "2e", 0.8125, 0.25, 0.5399], ["O", "2e", 0.4309, 0.25, 0.894], ["O", "2e", 0.9309, 0.25, 0.8361], ["O", "4f", 0.004, 0.6251, 0.5971], ["O", "4f", 0.2715, 0.02, 0.0639], ["O", "4f", 0.4589, 0.6303, 0.5395], ["H", "2e", 0.6104, 0.25, 0.9139], ["H", "4f", 0.1569, 0.5451, 0.0907]], "relaxed_in": "r²SCAN+U (U = 1 eV on V)", "starting_structure": "a calculated one from the Materials Project"}, "values": {"curie_temperature_K": null, "mean_field_temperature_K": null, "curie_weiss_temperature_K": 1.7, "model_keeps_the_order": false, "magnon_bandwidth_meV": null, "mean_spins_with_what_they_induce_μB": {"V": 1.0}, "chief_couplings": [{"pair": "V–V", "distance_Å": 5.54, "neighbours": 2, "J_meV": -0.04}, {"pair": "V–V", "distance_Å": 5.62, "neighbours": 2, "J_meV": -0.02}, {"pair": "V–V", "distance_Å": 5.91, "neighbours": 2, "J_meV": 0.01}, {"pair": "V–V", "distance_Å": 6.15, "neighbours": 2, "J_meV": 0.04}, {"pair": "V–V", "distance_Å": 6.96, "neighbours": 2, "J_meV": 0.22}, {"pair": "V–V", "distance_Å": 7.38, "neighbours": 2, "J_meV": 0.0}, {"pair": "V–V", "distance_Å": 8.22, "neighbours": 2, "J_meV": 0.0}]}, "ground_state": {"method": "r²SCAN+U", "program": "dft", "energy_above_hull_meV_per_atom": 0, "magnetic_order": "ferromagnetic", "kind_of_order_is_decided_in_this_method": false}, "notes_on_the_results": {"notes": ["They are fitted to E = −Σ J e·e over pairs of unit vectors, so a positive J favours parallel spins. There are 7 couplings, out to 8.2 Å, which take in those of longer bonds. The fit misses the energies by 0.00 meV per spin, where those energies span 0.61 meV per spin. One of the orders lies 0.10 meV per spin below the calculated order.", "All of one atom's couplings add up to: V +0.43 meV.", "Cooled in UppASD, the model ends in another collinear order, 0.10 meV per spin below this order. That gain is 31.9% of the cooled state's energy. In that state the V–V pairs at 5.54 Å that are parallel in this order have a mean cosine of −1.00, and the V–V pairs at 5.62 Å that are parallel in this order have a mean cosine of −1.00.", "In a classical Monte Carlo (UppASD) the cooled state orders at 1.5 K, against 2.5 K in mean field. Since that state isn't the collinear order that was calculated, neither of its temperatures is given as a value.", "The remaining notes are on the crystal's structure and ground state.", "The magnetic order is undecided, since the lowest states are too close to rank with confidence.", "The gap depends on the order: in r²SCAN+U and on the same k-points, another state, with opposed spins and no net moment, has a gap that is 0.07 eV wider."]}, "run_times": {"this_property": ["r²SCAN+U single point, 17 runs (spin-polarised): from 11 s (30 atoms, 32 k-points) to 29 s (60 atoms, 16 k-points) on 16 vCPUs (AMD EPYC), summing to 6.1 min.", "UppASD, classical Heisenberg Monte Carlo temperature scan with the model's ground state (2 spins and 14 couplings per cell, supercells of some thousands of spins): 18 s on 16 vCPUs (Intel Xeon).", "Together these used 1.7 vCPU-hours."]}}